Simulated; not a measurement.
{"title": "The residual resistivity of Al (fcc) with Br on sites of Al, 5.8 for each 100 of all its sites", "composition, at.%": {"Al": 94.2, "Br": 5.8}, "the perfect crystal": "Al (fcc), Fm-3m (225)", "series": ["The residual resistivity of Al (fcc) with Br on sites of Al", "The residual resistivity of Al (fcc) with defects, about 6 for each 100 of all the crystal's sites", "The residual resistivity of metals with Br on sites of the host, about 6 for each 100 of all the crystal's sites"], "method": "The Kubo–Greenwood formula, summed by our own script on the levels and velocities of plane-wave PAW DFT in VASP 6.6.1, in r²SCAN, PBEsol and LDA, all on structures that PBEsol relaxed at 400 eV on 2×2×2 k-points. Each method has one self-consistent run on each cell, on 8 other inequivalent k-points, at 400 eV, with a Gaussian smearing of 0.1 eV and the PBE PAW datasets Al and Br. The runs have no spin, and no moments were tried. A periodic cell conducts perfectly by itself, so each one's conductivity, as a mean over directions, was summed with an added scattering rate η of 0.1 to 0.5 eV (a Lorentzian's half width), and fitted to 1/(ρ + aη) + cη. The result is the cells' mean ρ, and the extrapolation is our own. The atoms are at rest, so it leaves out phonons, as well as grain boundaries, surfaces, spin–orbit coupling and localisation beyond the cell.", "structures found by": "Three supercells of different shapes each had 208 Al sites. In each, 12 random Al atoms were replaced by Br. Each cell was shaken and relaxed on the learned potential PET-MAD, and PBEsol then relaxed its atoms and its cell. The disorder is frozen in, and wasn't annealed. We didn't calculate whether the crystal would hold so much, or would hold it in this form, so a real film may instead have other defects, clusters or a second phase.", "our tests": "We compared about 680 of our results with about 3 defects for each 100 sites, in PBEsol, with the dilute limit by another method and program, which they needn't match exactly. In hosts with ample carriers, about 530 defects with no spin gave a median of 0.99 times that limit, with four fifths between 0.78 and 1.22 times, and all between 0.3 and 2.5. Another 70 weak scatterers, whose limit is under 5 µΩ·cm, gave 0.8 to 2.3 times, and 34 that were run with spin 0.2 to 1.9. In semimetals and other hosts with few carriers, 46 gave 0.1 to 3.3 times. That leaves out the cases that we call unresolved and ten whose guests lay in another place, and no larger amount was compared. The functionals share these errors, so their spread is no bound on them.", "lab check": "This method narrowly passed its lab check on crystals. r²SCAN (or PBEsol, for three with moments) was off by a factor of 1.32 on average, where our limit for passing is 1.35, against the measured residual resistivities of 21 crystals with 2 to 26% of vacancies or solutes. It gave 0.6 to 1.3 times the measured value, but 3.5 times for one nitride whose perfect crystal is unstable. It put in the right order all ten pairs that differ only in amount, and whose measured values differ by over 20%. None had interstitials or exchanged atoms, and none was of NiAl, TiN, Ru, Mo, Rh or Ir.", "doubts": ["Some of these results are doubtful; see the notes after them."], "results": {"r²SCAN": {"the residual resistivity, in µΩ·cm": 26.6, "the same from each cell alone, µΩ·cm": [24.2, 30.7, 24.9], "the same from η of 0.2 to 0.6 eV, µΩ·cm": 27.5, "the same for the perfect crystal, which should give zero, µΩ·cm": 0.0, "states at the Fermi level, per eV and atom": 0.39, "the perfect crystal's states there": 0.41}, "PBEsol": {"the residual resistivity, in µΩ·cm": 23.9, "the same from each cell alone, µΩ·cm": [21.9, 28.1, 21.9], "the same from η of 0.2 to 0.6 eV, µΩ·cm": 24.7, "the same for the perfect crystal, which should give zero, µΩ·cm": 0.1, "states at the Fermi level, per eV and atom": 0.41, "the perfect crystal's states there": 0.43}, "LDA": {"the residual resistivity, in µΩ·cm": 23.6, "the same from each cell alone, µΩ·cm": [21.7, 27.8, 21.4], "the same from η of 0.2 to 0.6 eV, µΩ·cm": 24.3, "the same for the perfect crystal, which should give zero, µΩ·cm": 0.1, "states at the Fermi level, per eV and atom": 0.41, "the perfect crystal's states there": 0.42}}, "the methods' range, as % of their mean": 12, "the resistivity over the number of defects for each 100 of all the sites, µΩ·cm": {"r²SCAN": 4.6, "PBEsol": 4.1, "LDA": 4.1}, "each element's rough share of the states at the Fermi level within the atoms' spheres, in r²SCAN, %": {"Al": 91, "Br": 9}, "the relaxed cells, in PBEsol": {"density, g/cm³": 2.87, "the perfect crystal's density, g/cm³": 2.76, "swelling over the perfect crystal with as many sites, % by volume (unsure by 0.5 points or more)": 7.2, "the largest principal strain of any cell against the perfect crystal, at equal volumes, % (unsure by up to 2 points)": 8.8, "rms move of the atoms from their sites, Å": 0.46, "shortest and typical distance from an atom of the first element to the nearest of the second, Å": {"Br–Br": [3.05, 3.87], "Br–Al": [2.44, 2.58], "Al–Al": [2.6, 2.76]}}, "the first cell": {"vectors, Å": [[4.007, -10.08, 10.123], [4.267, -8.391, -12.58], [14.191, 6.04, -0.076]], "atoms, Å": [["Al", 18.38, -4.39, -10.59], ["Al", 18.37, -6.43, -8.61], ["Al", 18.4, -8.42, -6.6], ["Al", 16.92, -12.56, -4.28], ["Al", 18.44, -10.43, -4.68], ["Al", 20.4, -8.42, -4.54], ["Al", 12.12, -6.38, 9.81], ["Al", 20.46, -10.45, -2.47], ["Al", 12.5, -6.61, -10.79], ["Al", 14.54, -4.71, -10.72], ["Al", 16.55, -2.28, -10.39], ["Al", 6.12, -2.19, 3.99], ["Al", 12.48, -8.64, -8.67], ["Al", 14.45, -6.6, -8.67], ["Al", 16.29, -4.42, -8.62], ["Al", 10.16, -12.38, -6.32], ["Al", 12.03, -10.29, -6.29], ["Al", 14.31, -8.64, -6.57], ["Al", 16.26, -6.49, -6.55], ["Al", 18.22, -4.53, -6.66], ["Al", 10.11, -14.42, -4.34], ["Al", 12.16, -12.38, -4.29], ["Al", 13.98, -10.31, -4.33], ["Al", 16.23, -8.44, -4.54], ["Al", 18.23, -6.49, -4.41], ["Al", 10.2, -16.52, -2.43], ["Al", 12.26, -14.44, -2.42], ["Al", 14.55, -12.65, -2.63], ["Al", 16.16, -10.4, -2.65], ["Al", 18.42, -8.65, -2.58], ["Al", 16.22, -12.15, -0.27], ["Al", 18.64, -10.22, -0.14], ["Al", 20.44, -8.17, -0.27], ["Al", 6.18, -8.46, -10.6], ["Al", 8.37, -6.4, -10.61], ["Al", 10.57, -4.54, -10.83], ["Al", 6.2, -10.5, -8.51], ["Al", 8.25, -8.47, -8.79], ["Al", 10.53, -6.41, -8.83], ["Al", 12.61, -4.5, -8.88], ["Al", 14.34, -2.33, -8.53], ["Al", 16.62, -0.19, -8.32], ["Al", 6.15, -12.5, -6.46], ["Al", 8.1, -10.53, -6.42], ["Al", 12.47, -6.44, -6.71], ["Al", 14.25, -4.31, -6.56], ["Al", 16.42, -2.41, -6.58], ["Al", 8.06, -12.36, -4.3], ["Al", 9.94, -10.23, -4.32], ["Al", 12.1, -8.2, -4.44], ["Al", 14.2, -6.3, -4.58], ["Al", 16.3, -4.27, -4.54], ["Al", 8.1, -14.4, -2.38], ["Al", 10.17, -12.3, -2.35], ["Al", 11.95, -10.16, -2.38], ["Al", 14.09, -8.24, -2.51], ["Al", 16.1, -6.21, -2.59], ["Al", 18.22, -4.4, -2.27], ["Al", 8.23, -16.34, -0.33], ["Al", 10.21, -14.42, -0.57], ["Al", 14.71, -9.75, -0.37], ["Al", 18.52, -6.02, -0.08], ["Al", 16.42, -10.16, 1.73], ["Al", 18.56, -8.23, 1.9], ["Al", 4.3, -8.41, -8.43], ["Al", 6.33, -6.44, -8.65], ["Al", 6.38, -8.42, -6.69], ["Al", 7.74, -6.17, -6.26], ["Al", 10.2, -5.0, -6.51], ["Al", 12.41, -2.09, -6.33], ["Al", 14.4, -0.3, -6.51], ["Al", 8.02, -8.11, -4.22], ["Al", 10.11, -6.29, -4.15], ["Al", 12.15, -4.28, -4.57], ["Al", 14.32, -2.3, -4.39], ["Al", 6.03, -12.41, -2.3], ["Al", 8.06, -10.29, -2.25], ["Al", 10.04, -8.22, -2.23], ["Al", 12.17, -6.24, -2.36], ["Al", 14.14, -4.29, -2.49], ["Al", 16.3, -2.36, -2.38], ["Al", 8.29, -12.29, -0.28], ["Al", 10.11, -10.18, -0.22], ["Al", 12.23, -8.2, -0.29], ["Al", 14.22, -6.18, -0.33], ["Al", 16.28, -4.27, -0.3], ["Al", 8.39, -14.25, 1.71], ["Al", 10.07, -11.96, 1.93], ["Al", 12.17, -10.1, 1.87], ["Al", 14.32, -8.14, 1.77], ["Al", 16.38, -6.12, 1.87], ["Al", 18.43, -4.16, 1.94], ["Al", 14.33, -10.11, 3.75], ["Al", 16.44, -8.18, 3.79], ["Al", 18.46, -6.2, 3.9], ["Al", 4.6, -6.26, -6.48], ["Al", 6.06, -3.9, -6.07], ["Al", 8.1, -1.86, -6.16], ["Al", 3.88, -7.88, -4.3], ["Al", 6.02, -5.99, -4.03], ["Al", 8.39, -4.17, -4.56], ["Al", 10.33, -2.08, -4.44], ["Al", 12.43, -0.09, -4.32], ["Al", 14.22, 2.08, -4.12], ["Al", 6.17, -8.1, -2.08], ["Al", 8.1, -6.05, -2.16], ["Al", 10.26, -4.21, -2.32], ["Al", 12.19, -2.19, -2.4], ["Al", 14.3, -0.14, -2.25], ["Al", 6.27, -10.15, -0.18], ["Al", 8.15, -8.08, -0.13], ["Al", 10.2, -6.19, -0.25], ["Al", 12.2, -4.25, -0.32], ["Al", 14.14, -2.38, -0.44], ["Al", 6.34, -12.11, 1.83], ["Al", 8.12, -9.96, 1.93], ["Al", 10.23, -8.1, 1.78], ["Al", 12.31, -6.17, 1.72], ["Al", 14.31, -4.14, 1.75], ["Al", 16.42, -2.34, 1.97], ["Al", 8.13, -11.92, 3.94], ["Al", 10.1, -9.89, 3.93], ["Al", 12.3, -8.11, 3.76], ["Al", 14.34, -6.14, 3.78], ["Al", 16.33, -4.17, 3.94], ["Al", 14.37, -8.19, 5.78], ["Al", 16.26, -6.1, 5.92], ["Al", 18.23, -4.11, 6.01], ["Al", 6.48, -14.06, 3.71], ["Al", 4.24, -3.88, -4.02], ["Al", 5.99, -1.76, -4.23], ["Al", 12.23, -9.96, 5.81], ["Al", 3.96, -6.23, -2.0], ["Al", 5.96, -4.23, -1.89], ["Al", 10.26, -0.13, -2.32], ["Al", 12.23, 1.87, -2.2], ["Al", 14.22, 4.01, -2.1], ["Al", 4.16, -8.39, -0.15], ["Al", 5.98, -6.21, 0.0], ["Al", 8.14, -4.19, -0.06], ["Al", 10.26, -2.13, -0.27], ["Al", 12.31, -0.15, -0.25], ["Al", 14.18, 1.99, -0.11], ["Al", 6.08, -8.09, 2.0], ["Al", 8.14, -6.1, 1.92], ["Al", 10.29, -4.15, 1.74], ["Al", 12.34, -2.12, 1.71], ["Al", 14.16, -0.01, 1.99], ["Al", 6.1, -10.04, 4.06], ["Al", 8.08, -7.92, 4.03], ["Al", 10.33, -6.13, 3.75], ["Al", 12.34, -4.11, 3.74], ["Al", 14.32, -2.1, 3.81], ["Al", 16.2, -0.04, 3.97], ["Al", 6.13, -12.14, 6.05], ["Al", 8.02, -9.96, 6.04], ["Al", 10.1, -7.93, 5.92], ["Al", 12.35, -6.22, 5.75], ["Al", 14.25, -4.11, 5.87], ["Al", 16.2, -2.07, 5.96], ["Al", 12.15, -8.21, 7.85], ["Al", 14.24, -6.26, 7.84], ["Al", 16.14, -4.1, 8.03], ["Al", 2.08, -4.08, -1.99], ["Al", 4.11, -2.02, -2.01], ["Al", 6.01, 0.07, -2.11], ["Al", 4.03, -4.14, 0.09], ["Al", 6.03, -2.1, 0.01], ["Al", 8.16, -0.17, -0.21], ["Al", 10.22, 1.84, -0.25], ["Al", 12.22, 3.88, -0.16], ["Al", 4.09, -6.1, 2.13], ["Al", 6.12, -4.11, 2.04], ["Al", 8.19, -2.15, 1.82], ["Al", 10.26, -0.13, 1.8], ["Al", 12.23, 1.88, 1.87], ["Al", 4.08, -8.09, 4.08], ["Al", 6.05, -6.02, 4.11], ["Al", 10.35, -2.09, 3.74], ["Al", 12.21, -0.06, 3.91], ["Al", 5.97, -8.08, 6.15], ["Al", 7.87, -6.09, 6.26], ["Al", 12.28, -2.02, 5.8], ["Al", 6.03, -10.16, 8.11], ["Al", 7.92, -8.13, 8.2], ["Al", 9.92, -6.31, 8.11], ["Al", 2.02, -2.1, 0.0], ["Al", 4.0, -0.07, 0.05], ["Al", 6.08, 1.8, -0.04], ["Al", 1.97, -4.03, 2.08], ["Al", 4.03, -2.12, 2.02], ["Al", 6.13, -0.15, 1.97], ["Al", 4.02, -4.05, 4.1], ["Al", 3.95, -6.06, 6.12], ["Al", 3.96, -8.12, 8.13], ["Al", 18.37, -2.4, -12.62], ["Br", 18.22, -12.56, -1.89], ["Br", 9.83, -8.18, -6.78], ["Br", 13.12, -11.67, -0.43], ["Br", 16.79, -7.89, -0.65], ["Br", 10.56, -2.9, -7.85], ["Br", 7.76, -3.83, -8.75], ["Br", 5.59, -9.76, -4.54], ["Br", 16.23, 0.24, -4.69], ["Br", 15.98, -0.52, 0.18], ["Br", 7.89, -2.41, -2.54], ["Br", 8.65, -4.04, 4.52], ["Br", 10.79, -4.06, 6.7]]}, "notes_on_the_results": {"doubts": ["In the relaxation up to 38% of a cell's atoms on sites moved by over 0.6 Å, so the lattice has partly rebuilt itself, and the name says only how it began.", "A cell changed its shape by 9%, which a film's surroundings might not allow."]}, "run_times": ["relaxations with the learned potential PET-MAD, and not DFT, 4 runs (208 atoms): 49 to 197 s each on 4 vCPUs (AMD EPYC).", "PBEsol relaxation, in VASP, 5 runs (208 atoms): 243 to 2,545 s each on 32 vCPUs (AMD EPYC, Intel Xeon).", "r²SCAN single point with optical matrix elements, in VASP, 6 runs (208 atoms): 614 to 2,487 s each on 32 vCPUs (AMD EPYC).", "PBEsol single point with optical matrix elements, in VASP, 6 runs (208 atoms): 307 to 1,090 s each on 32 vCPUs (AMD EPYC, Intel Xeon).", "LDA single point with optical matrix elements, in VASP, 6 runs (208 atoms): 200 to 1,444 s each on 32 vCPUs (AMD EPYC)."]}